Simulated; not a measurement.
{"formula": "Ti5CoSb3", "space_group": "P6_3/mcm", "property": "altermagnetism and spin splitting", "method": {"name": "r²SCAN", "program": "dft", "known_error": "Its classing of a given order agreed with a second analysis for all 137 antiferromagnets in our tests, and r²SCAN overstated the largest splitting by 40% in the one metal that we set against photoemission (Yang et al., arXiv:2405.12575)."}, "notes": ["The remaining notes are on the crystal's structure and ground state.", "r²SCAN puts the magnetic metals Cr, Fe and Co too low in energy beside many of their compounds, so one that has been made can seem unstable, most of all where that element is among its competing phases.", "r²SCAN can give a metal moments that are too large, or that the real one lacks, and can choose the wrong order."], "structure": {"cell": {"a": 8.162, "c": 5.429}, "sites": [["Ti", "4d", "1/3", "2/3", 0], ["Ti", "6g", 0.2566, 0, 0.25], ["Co", "2b", 0, 0, 0], ["Sb", "6g", 0.6122, 0, 0.25]], "relaxed_in": "r²SCAN", "starting_structure": "a calculated one from the Materials Project"}, "values": {"is_altermagnet": true, "largest_spin_moment_within_a_sphere_μB": 1.46, "wave_type": "g", "mean_splitting_in_the_top_1_eV_of_filled_states_eV": 0.064, "mean_splitting_in_the_bottom_1_eV_of_empty_states_eV": 0.057, "largest_splitting_in_those_filled_states_eV": 0.369, "largest_spin_polarisation_of_a_current_percent": 0, "is_clearly_below_other_sorts_of_order": false, "best_other_order_less_best_altermagnet_meV_per_magnetic_atom": null}, "ground_state": {"method": "r²SCAN", "program": "dft", "energy_above_hull_meV_per_atom": 57, "magnetic_order": "antiferromagnetic"}, "notes_on_the_results": {"notes": ["In the calculated order, spins are opposed in all of the Co–Co pairs at 2.71 Å. The real crystal's pattern can be another.", "It is an altermagnet, of g-wave type. No translation or inversion takes one spin's atoms to the other's, but a sixfold screw rotation does. So the two spins' bands are split, with a sign that changes across four surfaces through Γ. Of the orders that were searched, the best that isn't an altermagnet came out no higher than it. That compares the best order of each sort on the structure and k-points of the search's rougher runs, and so leaves out what each gains by relaxing. An order that alternates from cell to cell is no altermagnet. For each of the 3 distinct ways to double the cell, the one that is most like this order was also run, with no atom moved from this order's own relaxed structure. The lowest of those, which alternates across the (100) planes, lies 22 meV per Co higher.", "The splittings leave out spin–orbit coupling, and are between each band and the same band of the other spin at its k-point. A mean splitting is over a mesh of 251 k-points that is skewed to keep off the planes where symmetry allows no splitting. The largest splitting found in the top 1 eV of the filled states is 0.37 eV, between −0.52 and −0.15 eV from the Fermi level, at a point near k = (0.31, 0.28, 0.18). Bands are paired in order of energy, which understates a splitting where they cross. By its symmetry, a current is unpolarised in every direction. Here k is in the reciprocal axes of the conventional cell."]}, "run_times": {"this_property": ["r²SCAN single point with band energies (18 atoms, 324 k-points, bands at 125 k-points, spin-polarised): 56 s on 16 vCPUs (Intel Xeon).", "r²SCAN single point, 4 runs (spin-polarised): from 35 s (18 atoms, 288 k-points) to 2.2 min (36 atoms, 144 k-points) on 16 vCPUs (Intel Xeon), summing to 6.7 min.", "Together these used 2.0 vCPU-hours."]}}